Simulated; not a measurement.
{"formula": "Cs2(O2)F6", "space_group": "P1", "property": "effective masses", "method": {"name": "r²SCAN without spin–orbit coupling or phonons, as the bare bands' conductivity masses, averaged over each edge's carriers at 300 K", "program": "The DFT code and BoltzTraP2 26.3.1"}, "notes": ["A carrier's mass is the harmonic mean over directions.", "The distance to the next band is the least at one k-point, among the states within 0.1 eV of the edge.", "Values are capped at 50 mₑ. A heavier mass is only rough, and the interpolation's noise can make it far too light.", "Coordinates of k are in the reciprocal axes of the conventional cell.", "The remaining notes are on the crystal's structure and ground state.", "DFT overbinds the F₃⁻ ion. In our test of the free ion, F⁻ and F₂ bind by 1.03 eV in CCSD(T), but by 1.76 in r²SCAN and 1.24 in HSE06. So a crystal that holds it can seem more stable than it is, by about that difference for each ion. In our tests on three salts of Br₃⁻ and I₃⁻, which are measured from the solid halogens, r²SCAN and HSE06 differed by under 0.1 eV, against 0.6 to 0.7 for those of F₃⁻.", "The gap of a halide in r²SCAN is typically 25 to 35% too narrow, by our tests."], "caution": "Some of these results are doubtful; see the notes after them.", "values": {"electron_mass_mₑ": 6.3, "electron_masses_by_direction_mₑ": {"along [01−1]": 2.8, "along a": 11, "at 3° from [011]": 42}, "electron_density_of_states_mass_mₑ": 7.7, "effective_density_of_conduction_states_at_300_K_per_cm3": 5.3e+20, "conduction_bottom_at": "zone-boundary point k = (0, 0.5, 0)", "distance_to_the_next_conduction_band_eV": 0.12, "hole_mass_mₑ": 2.0, "hole_masses_by_direction_mₑ": {"along b": 0.65, "at 2° from the normal to the ab plane": "over 50", "normal to the bc plane": "over 50"}, "hole_density_of_states_mass_mₑ": 9.9, "effective_density_of_valence_states_at_300_K_per_cm3": 7.8e+20, "valence_top_at": "zone-boundary point k = (0, 0.5, 0)", "distance_to_the_next_valence_band_eV": 0.34}, "structure": {"cell": {"a": 5.598, "b": 6.473, "c": 6.263, "alpha": 62.91, "beta": 88.33, "gamma": 89.88}, "sites": [["Cs", "1a", 0, 0, 0], ["Cs", "1a", 0.4846, 0.2916, 0.391], ["O", "1a", 0.8053, 0.6118, 0.752], ["O", "1a", 0.9475, 0.6812, 0.5953], ["F", "1a", 0.4585, 0.7158, 0.4865], ["F", "1a", 0.4865, 0.929, 0.2105], ["F", "1a", 0.5058, 0.1705, 0.9181], ["F", "1a", 0.9386, 0.4961, 0.0214], ["F", "1a", 0.982, 0.0071, 0.5052], ["F", "1a", 0.9894, 0.4427, 0.5076]], "relaxed_in": "r²SCAN", "starting_structure": "a calculated one from the Alexandria database"}, "ground_state": {"method": "r²SCAN", "program": "dft", "energy_above_hull_meV_per_atom": 29, "magnetic_order": "none"}, "notes_on_the_results": {"notes": ["Holes, whose edge lies at the zone-boundary point k = (0, 0.5, 0): 0.65 mₑ along b, 170 at 2° from the normal to the ab plane and 780 normal to the bc plane, with a harmonic mean of 1.95. Their density-of-states mass, with all bands and valleys, is 9.88 mₑ. At the edge's own wavevector, the next band lies 0.44 eV lower. Among the states within 0.1 eV of the edge, that vertical distance falls to about 0.34 eV.", "The remaining notes are on the crystal's structure and ground state.", "The crystal's relaxation moved far from the starting structure."], "on_the_method": {"known_error": "We have no test on bands as narrow as its electrons', whose masses depend strongly on the functional, and whose real carriers often hop as small polarons, while in our tests the holes' masses of nine semiconductors were 13% off HSE06's."}}, "run_times": {"this_property": ["r²SCAN single point with band energies, 5 runs (10 atoms, 48 k-points): from 9 s (bands at 299 k-points) to 18 s (bands at 320 k-points) on 16 vCPUs, summing to 65 s.", "BoltzTraP2, band interpolation and Boltzmann transport (10 atoms, 5 bands, 674 irreducible k-points): 10 s on 4 vCPUs (Intel Xeon).", "Together these used 18 vCPU-minutes."]}}